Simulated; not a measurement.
{"formula": "Ti5Si2P2", "space_group": "Cmce", "property": "electric field gradients and quadrupole couplings", "method": {"name": "r²SCAN", "program": "dft", "known_error": "In our tests on 74 crystals, 83 quadrupole couplings of various elements lay typically 10% from the measured ones, and within 25% four times in five, though small ones can be far off."}, "notes": ["The gradients are for atoms at rest. Vzz is the tensor's principal value of largest size. A coupling is the size of eQVzz/h, for the isotope's tabulated quadrupole moment Q (Stone, IAEA, INDC(NDS)-0833, 2021). A site's number counts its element's sites in the structure's order."], "caution": "Some of these results are doubtful; see the notes after them.", "structure": {"cell": {"a": 12.469, "b": 6.605, "c": 6.531}, "sites": [["Ti", "4a", 0, 0, 0], ["Ti", "16g", 0.1393, 0.165, 0.3359], ["Si", "8f", 0, 0.1291, 0.6277], ["P", "8d", 0.201, 0, 0]], "relaxed_in": "r²SCAN", "starting_structure": "a guess, made by putting other elements into another crystal's structure, and relaxing or resizing it with learned potentials"}, "values": {"sites": {"Ti1": {"Vzz_1e21_V_per_m2": 1.7, "asymmetry": 0.35, "Vzz_axis": "along a (towards a neighbouring P)", "isotope": "49Ti", "quadrupole_coupling_size_MHz": 10.1, "highest_NQR_line_MHz": 2.15}, "Ti2": {"Vzz_1e21_V_per_m2": -2.39, "asymmetry": 0.56, "Vzz_axis": "at 40° to its shortest bond (to P)", "isotope": "49Ti", "quadrupole_coupling_size_MHz": 14.3, "highest_NQR_line_MHz": 2.96}, "Si": {"Vzz_1e21_V_per_m2": 1.88, "asymmetry": 0.29}, "P": {"Vzz_1e21_V_per_m2": 1.79, "asymmetry": 0.74}}}, "ground_state": {"method": "r²SCAN", "program": "dft", "energy_above_hull_meV_per_atom": 0, "magnetic_order": "none"}, "notes_on_the_results": {"notes": ["At Si and P, a coarser mesh of k-points may change the gradient by up to a quarter, or by 0.04 × 10²¹ V/m² where it is small."]}, "run_times": {"this_property": ["r²SCAN single point with electric field gradients, 2 runs (18 atoms): 12 s (320 k-points) and 21 s (720 k-points) on 16 vCPUs (AMD EPYC)."]}}